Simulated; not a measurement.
{"fragment": "cyclo[C(C(C)(CH3))CCHC(CH3)(O)CHCH]", "formula": "C10H9O", "face": "Ru(10-11)", "about": "Part of a network of reactions for the thermal atomic layer deposition of Ru on itself. The slab was cut from the crystal at rev-vdW-DF2's lattice (a = 2.711, c = 4.276 Å), and is 6.5 Å thick, with its lowest 50% of atoms held. In rev-vdW-DF2 its surface energy is 10% above that of the lowest face that was tried, (0001). In rev-vdW-DF2's tests of this slab with Cl, CO and an adatom, a finer k-mesh than the energies' moved an energy of adsorption by up to 0.02 eV (1.0%), a wider cell (where the site was the same) by 0.008 eV (0.4%), and more held layers by 0.09 eV (4.8%), where the percentages are of those energies' mean size.", "method": "Plane-wave PAW DFT. rev-vdW-DF2 made the structures and vibrations, from starts that learned potentials proposed, and r²SCAN+rVV10, optB88-vdW and RPBE are single points on those structures. optB88-vdW is close kin to rev-vdW-DF2, so their agreement shows little, and RPBE has no dispersion, so it binds large fragments too weakly. A star marks what is adsorbed. Each fragment is alone in its cell on a clean face, where a film that grows is crowded and rough. Energies are electronic, with no zero-point energy unless they say so. The slab is Ru96, with its lowest 48 atoms held, in a cell of 1.59 nm² by 25 Å, with a dipole correction. Its k-mesh is 2×2 shifted for structures and 2×2 shifted for energies, which are extrapolated from a Gaussian smearing of 0.2 eV. Each energy had a search for lower electronic states. rev-vdW-DF2's also tested for a magnet, and the other methods have spin only where it found one. Free molecules and solids were relaxed in rev-vdW-DF2 too, in cells and meshes of their own, and each method has one cutoff for them and the slab. Atoms count as bonded within 1.22 times the sum of their covalent radii plus 0.1 Å, and hollows of different stacking aren't told apart. Wavenumbers are with the slab held still, so by the reduced mass the stretch of a bond to one of its atoms is too low, by up to about half where that atom is much the lighter.", "search": "The learned potential PET-MAD relaxed 112 starts, which were made by docking it at random sites. It then tried 96 changes to the lowest. Another learned potential relaxed 144 more starts. DFT relaxed 4 of the proposed structures.", "known_errors": ["Against 9 binding energies of H, O and small molecules on Ru, Rh and Ir, derived from measurements, the mean absolute error was 0.33 eV (29% of the mean size) in rev-vdW-DF2, 0.49 (43%) in r²SCAN+rVV10, 0.33 (29%) in optB88-vdW and 0.29 (25%) in RPBE. In rev-vdW-DF2, all of them were too strong. RPBE's error is mostly that of NH₃ and two alkanes, which it binds too weakly or not at all. In rev-vdW-DF2, 7 differences between them of over 0.2 eV (0.61 on average) were 25% off, and 100% had the right sign. So rev-vdW-DF2 missed our pass mark (0.2 eV and 25%, with differences under 50% off and 85% right in sign). Trends between faces are barely tested. No measured case had a halogen, a precursor or a large ligand, or was on Mo or a compound.", "A random 75 early fragments were searched again, about three times as hard and from another seed. In rev-vdW-DF2 that found a state over 0.1 eV lower (3% of a mean formation energy) in 6 of them, by at most 0.8 eV. The larger ones among them had had about 50 to 65 starts on PET-MAD, where later ones have 112."], "first_starts_that_became_something_else_on_PET-MAD": {"[C][C]([CH3])[C]1[C][CH][C]2([CH3])[O][CH]2[CH]1*": 7, "CH3C(C)C(CHCH)CCHC(CH3)O*": 6, "CH3C(C)C(CCH)CHCHC(CH3)O*": 4, "cyclo[C(C(C)(CH3))CCHC(CH3)(O)CHC]* + H*": 3, "others": 8}, "formation_energy_eV": {"reaction": "10 CH4(g) + H2O(g) → cyclo[C(C(C)(CH3))CCHC(CH3)(O)CHCH]* + 16.5 H2(g)", "rev-vdW-DF2": 7.66, "r²SCAN+rVV10": 8.65, "optB88-vdW": 7.87, "RPBE": 11.81, "range": "4.15 eV, 46% of their mean size (0.99 eV without RPBE)", "signs": "agree"}, "in_rev-vdW-DF2": {"bonded": "C to 4 Ru; C to 1 Ru (×5); C to 2 Ru; O to 2 Ru", "bonds_to_the_slab_Å": {"C1–Ru(s)": [2.05, 2.08, 2.25, 2.34], "C2–Ru(s)": [2.24], "C7–Ru(s)": [2.1], "C8–Ru(s)": [2.15, 2.23], "C9–Ru(s)": [2.15], "O16–Ru(s)": [2.06, 2.13], "C17–Ru(s)": [2.21], "C19–Ru(s)": [2.5]}, "own_bonds_Å": {"C1–C2": 1.43, "C2–C3": 1.5, "C2–C7": 1.46, "C7–C8": 1.47, "C8–C9": 1.44, "C9–C11": 1.54, "C11–C12": 1.53, "C11–O16": 1.48, "C11–C17": 1.52, "C7–C19": 1.44, "C17–C19": 1.44}, "bader_charge_e": -1.53, "bader_charges_e": {"C1": -0.52, "C2": -0.05, "C3": 0.03, "C7": -0.11, "C8": -0.26, "C9": -0.15, "C11": 0.44, "C12": 0.03, "O16": -0.94, "C17": -0.12, "C19": -0.09}, "work_function_eV": {"clean": 5.2, "with_it": 4.5}, "d_band_centre_of_the_bonded_atoms_when_clean_eV": -1.38, "largest_move_of_a_slab_atom_Å": 0.18, "wavenumbers_cm-1": "115 134 142 168 178 222 236 239 269 274 310 339 370 420 454 460 493 529 541 566 570 592 649 684 724 788 789 814 868 913 934 949 994 1020 1023 1056 1079 1151 1195 1250 1254 1275 1312 1335 1350 1353 1391 1417 1419 1424 1435 2918 2937 2986 3000 3008 3014 3014 3020 3031", "poses_and_their_eV_above_it_on_the_structures_mesh": [["C to 4 Ru; C to 1 Ru (×5); C to 2 Ru; O to 2 Ru", 0.0], ["C to 4 Ru; C to 1 Ru (×5); C to 2 Ru; O to 2 Ru", 0.08], ["C to 3 Ru; C to 1 Ru (×4); C to 2 Ru (×2); O to 2 Ru", 0.13], ["C to 4 Ru; C to 1 Ru (×5); C to 2 Ru; O to 1 Ru", 0.16]], "structure_Å": "C1 0.00 0.00 0.97; C2 -0.87 -0.51 1.98; C3 -0.62 -1.66 2.91; H4 -0.36 -1.25 3.91; H5 0.22 -2.28 2.56; H6 -1.50 -2.31 3.03; C7 -2.08 0.32 2.06; C8 -1.94 1.71 1.59; C9 -3.08 2.58 1.80; H10 -2.90 3.62 2.09; C11 -4.43 2.04 2.29; C12 -4.66 2.34 3.77; H13 -5.65 2.00 4.08; H14 -3.89 1.84 4.38; H15 -4.59 3.43 3.94; O16 -5.51 2.75 1.57; C17 -4.57 0.55 1.99; H18 -5.49 0.12 2.40; C19 -3.40 -0.25 2.16; H20 -3.51 -1.28 2.52; Ru(s) 1.68 0.14 -0.20; Ru(s) 0.01 -1.98 -0.29; Ru(s) -0.35 1.89 0.17; Ru(s) -2.03 -0.36 0.07; Ru(s) -2.92 2.26 -0.32; Ru(s) -6.72 1.82 0.09; Ru(s) -4.93 3.99 0.04; Ru(s) -4.67 0.13 -0.18"}, "run_times": ["a search for a fragment's poses with the learned potential PET-MAD (116 atoms): 941 s on 16 vCPUs (AMD EPYC).", "relaxations with a learned potential, and not DFT (116 atoms): 28 s on one shared H100.", "rev-vdW-DF2 relaxation of a slab, 5 runs (96 to 116 atoms): 107 to 720 s each on 16 vCPUs (AMD EPYC, Intel Xeon).", "rev-vdW-DF2 single point on a slab, with a search for lower electronic states, 3 runs (96 to 116 atoms): 45 to 1,511 s each on 16 vCPUs (AMD EPYC, Intel Xeon).", "r²SCAN+rVV10 single point on a slab, with a search for lower electronic states, 2 runs (96 to 116 atoms): 308 to 422 s each on 16 vCPUs (AMD EPYC, Intel Xeon).", "optB88-vdW single point on a slab, with a search for lower electronic states, 2 runs (96 to 116 atoms): 58 to 123 s each on 16 vCPUs (AMD EPYC).", "RPBE single point on a slab, with a search for lower electronic states, 2 runs (96 to 116 atoms): 39 to 51 s each on 16 vCPUs (AMD EPYC).", "rev-vdW-DF2 force constants of an adsorbate by finite differences in the DFT code, 4 runs (116 atoms): 1,206 to 2,146 s each on 16 vCPUs (AMD EPYC, Intel Xeon)."]}